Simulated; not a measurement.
{"formula": "Tl2In2SnI6", "space_group": "C2/m", "property": "relaxed structure and formation energy", "method": {"name": "r²SCAN+rVV10", "program": "our DFT code"}, "notes": ["DFT took every step of the relaxation. No distortion of lower symmetry was looked for, except any that an order of spins or orbitals brings, so the crystal may be unstable against one.", "The values with spin–orbit coupling rest on a further run, with no atom moved. All the others leave it out. In our tests on six compounds, our DFT code and VASP differed by 0.01 eV per atom on average in the coupling's effect on the formation energy.", "The hull is built from a list of measured and predicted phases of these elements, in the same method. Most of those were relaxed by a learned potential and then loosely by DFT, which in a few left the potential's cell as it was.", "Without spin–orbit coupling, which lowers free atoms of Tl, Pb, Bi and Po, the cohesive energy is too high.", "A label such as I1 counts that element's sites, in the structure's order.", "The formation energy is relative to hcp Tl, fcc In, grey Sn and solid I₂.", "Our list of phases has no other structure of this formula, so none was compared.", "Without spin–orbit coupling, the gap in r²SCAN+rVV10 of a halide of Tl or Pb is typically about 10% too narrow.", "With spin–orbit coupling a gap in r²SCAN+rVV10 is usually too narrow, so it needn't be nearer the real one than the gap without."], "values": {"formation_energy_eV_per_atom": -0.549, "energy_above_hull_meV_per_atom": 53, "cohesive_energy_eV_per_atom": 2.57, "band_gap_eV": 1.77, "gap_is_direct": false, "least_direct_gap_eV": 1.84, "density_g_per_cm3": 5.45, "volume_Å3_per_atom": 42.04, "magnetic_order": "none", "formation_energy_with_spin_orbit_eV_per_atom": -0.508, "band_gap_with_spin_orbit_eV": 1.53, "least_direct_gap_with_spin_orbit_eV": 1.6, "dimensions_of_bonding": 3, "is_polar": false, "nearest_neighbours_Å": {"Sn–I": 3.18, "In–I": 3.42, "Tl–I": 3.43}, "neighbours": {"Tl": "6 I (2 at 3.43, 2 at 3.44 and 2 at 3.48 Å) [TlI₆ octahedron, angles 83 to 95°]", "In": "6 I (4 at 3.42 and 2 at 3.48 Å) [InI₆ octahedron, angles 83 to 95°]", "Sn": "6 I (4 at 3.18 and 2 at 3.22 Å) [SnI₆ octahedron, angles 86 to 94°]", "I1": "1 Sn at 3.22 Å, 2 In at 3.42 Å and 2 Tl at 3.43 Å", "I2": "1 Sn at 3.18 Å, 2 In at 3.42 and 3.48 Å and 2 Tl at 3.44 and 3.48 Å"}, "lowest_mixture_of_other_formulas": [{"formula": "InI", "space_group": "Cmcm", "share_of_atoms": 0.364, "formation_energy_eV_per_atom": -0.522, "structure_is_from": "the Materials Project"}, {"formula": "Tl4SnI6", "space_group": "Pbam", "share_of_atoms": 0.333, "formation_energy_eV_per_atom": -0.679, "structure_is_from": "the Materials Project"}, {"formula": "TlSnI3", "space_group": "Cmcm", "share_of_atoms": 0.303, "formation_energy_eV_per_atom": -0.613, "structure_is_from": "the Materials Project"}], "energy_above_that_mixture_meV_per_atom": 53}, "structure": {"cell": {"a": 8.284, "b": 14.467, "c": 8.276, "beta": 111.15}, "sites": [["Tl", "4g", 0, 0.1729, 0], ["In", "4h", 0, 0.3283, 0.5], ["Sn", "2c", 0, 0, 0.5], ["I", "4i", 0.2347, 0, 0.264], ["I", "8j", 0.2499, 0.1495, 0.7486]], "relaxed_in": "r²SCAN+rVV10", "before_relaxation": {"source": "a calculated one from the Alexandria database", "space_group": "C2/m", "cell": {"a": 8.732, "b": 14.311, "c": 8.529, "beta": 108.88}, "sites": [["Tl", "4g", 0, 0.1757, 0], ["In", "4h", 0, 0.3367, 0.5], ["Sn", "2c", 0, 0, 0.5], ["I", "4i", 0.2172, 0, 0.2574], ["I", "8j", 0.2305, 0.1575, 0.7301]]}}, "notes_on_the_results": {"notes": ["Through its 6 I, Tl shares edges with 3 Tl, 4 In and 2 Sn, and corners with 4 In and 2 Sn. Through its 6 I, In shares edges with 4 Tl, 3 In and 3 Sn, and corners with 4 Tl. Through its 6 I, Sn shares edges with 4 Tl and 6 In, and corners with 4 Tl.", "No moments survive from a start with parallel spins.", "The band gap is indirect, from a point near k = (0.53, 0.18, −0.58) to the zone-boundary point k = (0, 1, 0). The least direct gap lies at the zone-boundary point k = (0, 1, 0). Here k is in the reciprocal axes of the conventional cell."], "on_the_method": {"known_error": "On compounds with a large volume per atom in our tests, it missed measured formation enthalpies by 0.06 eV per atom and volumes by 1.7% on average. Its competing phases and elements may have used any of our builds. Put on one zero, their energies agreed within 0.13 meV per atom in nine of ten, but about one magnetic run in fifty ended in another state."}}, "run_times": {"relaxation_and_ground_state": ["The learned potential PET-MAD, first guess at the structure, which DFT may not use (11 atoms): 12 s on 4 vCPUs (Intel Xeon).", "Our DFT code, r²SCAN+rVV10 single point, 3 runs (11 atoms): from 8 s (20 k-points) to 17 s (3×3×3 k-mesh, spin-polarised) on 4 vCPUs (Intel Xeon), summing to 41 s.", "Our DFT code, r²SCAN+rVV10 relaxation, 6 runs (11 atoms): from 7 s (20 k-points, 6 steps) to 16 s (3×3×3 k-mesh, 7 steps) on 16 vCPUs, summing to 68 s.", "Our DFT code, r²SCAN+rVV10 single point with band energies, 2 runs (11 atoms, 3×3×3 k-mesh): 13 s (bands at 38 k-points) and 14 s (bands at 75 k-points) on 16 vCPUs (Intel Xeon).", "Our DFT code, r²SCAN+rVV10 single point with band energies (11 atoms, 3×3×3 k-mesh, bands at 17 k-points): 12 s on 4 vCPUs (Intel Xeon).", "Our DFT code, r²SCAN+rVV10+SOC single point with band energies, 2 runs (11 atoms, 20 k-points): 21 s (bands at 11 k-points) and 24 s (with a search for the band edges over many further k-points) on 16 vCPUs (Intel Xeon).", "Together these used 42 vCPU-minutes."]}}